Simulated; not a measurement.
{"formula": "K3Au3Sb2", "space_group": "R-3m", "property": "Mössbauer parameters", "of": {"nucleus": "197Au"}, "method": {"name": "r²SCAN+rVV10", "program": "dft", "known_error": "Those of linear gold(I) were 11 to 38% too small, and those of square-planar gold(III) up to 1.9 mm/s off, most of all where the measured one is near zero."}, "notes": ["Spin–orbit coupling is left out, which can move the gradients at and beside Au and Sb. In our tests it moved some heavy elements' by next to nothing, and Bi's in Bi₂Se₃ by over half.", "The remaining notes are on the crystal's structure and ground state.", "Without spin–orbit coupling, a narrow gap in r²SCAN+rVV10 of a compound of Sb, Te, Hg or Tl can be too wide as well as too narrow.", "With spin–orbit coupling a gap in r²SCAN+rVV10 is usually too narrow, so it needn't be nearer the real one than the gap without."], "structure": {"cell": {"a": 6.154, "c": 21.542}, "sites": [["K", "3a", 0, 0, 0], ["K", "6c", 0, 0, 0.4204], ["Au", "9d", 0.5, 0, 0.5], ["Sb", "6c", 0, 0, 0.2599]], "relaxed_in": "r²SCAN+rVV10", "starting_structure": "a measured one from the Crystallography Open Database"}, "values": {"sites": {"Au": {"isomer_shift_mm_per_s": null, "quadrupole_splitting_mm_per_s": -4.19, "Vzz_1e21_V_per_m2": -39.0, "asymmetry": 0.27, "Vzz_axis": "towards a neighbouring Sb"}}}, "ground_state": {"method": "r²SCAN+rVV10", "program": "dft", "energy_above_hull_meV_per_atom": 0, "magnetic_order": "none"}, "notes_on_the_results": {"notes": ["The parameters are for atoms at rest. Velocities are for the γ ray of 77.3 keV. The splitting has the sign of eQVzz, for the ground level's tabulated quadrupole moment Q of +547 mb (Stone, IAEA, INDC(NDS)-0833, 2021).", "At Au the isomer shift comes out as +2.36 mm/s.", "By Löwdin's projections in the DFT code, Au's d orbitals hold 9.79 electrons, and dxy + dx²−y² − (dxz + dyz)/2 − dz² is +0.12, with z along the axis of Vzz. These counts move charge from anions to cations, so they compare only between sites with like neighbours, and to about 0.03 electron. A positive imbalance makes Vzz more positive, but uneven p orbitals, which aren't counted, often outweigh it.", "The isomer shift is against a source in Pt, from the density at the nucleus by a straight line that is fitted to the measured shifts of 12 sites. It misses those by nearly a fifth of their range, so the shift isn't given as a value."]}, "run_times": {"this_property": ["r²SCAN+rVV10 single point with electric field gradients (8 atoms, 196 k-points): 15 s on 4 vCPUs (Intel Xeon).", "r²SCAN+rVV10 single point (8 atoms, 196 k-points): 14 s on 4 vCPUs (AMD EPYC).", "Together these used 1.9 vCPU-minutes."]}}